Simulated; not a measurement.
{"formula": "Rh3InC", "space_group": "Pm-3m", "property": "band gap", "method": {"name": "HSE06, without phonons or spin–orbit coupling", "program": "dft", "known_error": "In our tests HSE06 closed several narrow gaps, of up to 0.3 eV, and an optical one of 0.75 eV. A zero can also be false where the real crystal has a lower symmetry."}, "caution": "Some of these results are doubtful; see the notes after them.", "structure": {"cell": {"a": 4.083}, "sites": [["Rh", "3c", 0, 0.5, 0.5], ["In", "1a", 0, 0, 0], ["C", "1b", 0.5, 0.5, 0.5]], "relaxed_in": "r²SCAN", "starting_structure": "a calculated one from the Open Quantum Materials Database"}, "values": {"band_gap_eV": 0.0, "band_gap_with_spin_orbit_eV": null}, "ground_state": {"method": "r²SCAN", "program": "dft", "energy_above_hull_meV_per_atom": 32, "band_gap_eV": 0.0, "magnetic_order": "none"}, "notes_on_the_results": {"notes": ["The valence and conduction bands overlap, by at least 0.36 eV.", "With spin–orbit coupling a gap may open where bands touch or cross.", "HSE06 with spin–orbit coupling wasn't run, since so plain a metal would have no gap with it either.", "The remaining notes are on the crystal's structure and ground state.", "The ground state's bands, in r²SCAN, touch or overlap only slightly, and that functional can close a real gap."]}, "run_times": {"this_property": ["HSE06 single point (5 atoms, 256 k-points): 7 s on 16 vCPUs (AMD EPYC)."]}}